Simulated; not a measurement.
{"formula": "Sr2Rh3O8", "space_group": "C2/m", "property": "electric field gradients and quadrupole couplings", "method": {"name": "r²SCAN", "program": "dft", "known_error": "In our tests on 74 crystals, none a known magnet or with a U, 83 quadrupole couplings lay typically 10% from the measured ones, but small ones can be far off, and in four salts with nearly degenerate d orbitals Fe's Mössbauer splittings were mostly 1.6 to 3 times too large."}, "notes": ["The gradients are for atoms at rest. Vzz is the tensor's principal value of largest size. A coupling is the size of eQVzz/h, for the isotope's tabulated quadrupole moment Q (Stone, IAEA, INDC(NDS)-0833, 2021). A site's number counts its element's sites in the structure's order.", "The remaining notes are on the crystal's structure and ground state.", "r²SCAN can choose the wrong magnetic order, or give one to a crystal that really has none."], "caution": "Some of these results are doubtful; see the notes after them.", "structure": {"cell": {"a": 11.484, "b": 6.22, "c": 5.296, "beta": 110.14}, "sites": [["Sr", "4i", 0.2772, 0, 0.8293], ["Rh", "2a", 0, 0, 0], ["Rh", "4h", 0, 0.2552, 0.5], ["O", "4i", 0.0943, 0, 0.4068], ["O", "4i", 0.3995, 0, 0.5359], ["O", "8j", 0.0971, 0.2199, 0.8878]], "relaxed_in": "r²SCAN", "starting_structure": "a calculated one from the Alexandria database"}, "values": {"sites": {"Sr": {"Vzz_1e21_V_per_m2": -6.68, "asymmetry": 0.45, "isotope": "87Sr", "quadrupole_coupling_size_MHz": 49.3, "highest_NQR_line_MHz": 8.08}, "Rh1": {"Vzz_1e21_V_per_m2": -7.48, "asymmetry": 0.48}, "Rh2": {"Vzz_1e21_V_per_m2": -8.2, "asymmetry": 0.2}, "O1": {"Vzz_1e21_V_per_m2": -4.93, "asymmetry": 0.1, "Vzz_axis": "at 68° to its shortest bond (to Rh)", "isotope": "17O", "quadrupole_coupling_size_MHz": 3.05, "highest_NQR_line_MHz": 0.915}, "O2": {"Vzz_1e21_V_per_m2": 6.09, "asymmetry": 0.53, "Vzz_axis": "at 35° to its shortest bond (to Rh)", "isotope": "17O", "quadrupole_coupling_size_MHz": 3.77, "highest_NQR_line_MHz": 1.08}, "O3": {"Vzz_1e21_V_per_m2": -6.59, "asymmetry": 0.83, "isotope": "17O", "quadrupole_coupling_size_MHz": 4.08, "highest_NQR_line_MHz": 1.11}}}, "ground_state": {"method": "r²SCAN", "program": "dft", "energy_above_hull_meV_per_atom": 0, "magnetic_order": "antiferromagnetic"}, "notes_on_the_results": {"notes": ["By Löwdin's projections, O1's p orbital along the axis of Vzz holds 1.71 electrons, and the two across it 1.60 each on average; O2's p orbital along the axis of Vzz holds 1.52 electrons, and the two across it 1.65 each on average; O3's p orbital along the axis of Vzz holds 1.73 electrons, and the two across it 1.58 each on average. These counts move charge from anions to cations, so they compare only between sites with like neighbours, and to about 0.03 electron. In our tests an imbalance of under 0.2 electron followed the gradient poorly.", "The gradients are those of the magnetic state, whose order, uneven filling of the orbitals or slight distortion can give a site a gradient or an asymmetry that the structure's symmetry forbids. Where it makes a site's atoms differ, the largest is given. Vzz runs from −6.59 to +6.19 at O3. An NQR line leaves out the hyperfine field of that order, which would split it.", "Where the asymmetry is near 1, Vzz's sign and axis say little.", "The remaining notes are on the crystal's structure and ground state.", "In its magnetic order, a distortion strains the crystal by up to 0.7% and shifts atoms by up to 0.05 Å, which is averaged out in the structure that is given.", "Without a U, the gap in r²SCAN of a compound with moments on an open d shell can be several times too narrow.", "The ground state leaves out spin–orbit coupling, which is strong on Rh, and can change or remove the moments, and with them the order and any gap."]}, "run_times": {"this_property": ["r²SCAN single point with electric field gradients (26 atoms, 256 k-points, spin-polarised): 83 s on 16 vCPUs (AMD EPYC).", "r²SCAN single point (26 atoms, 256 k-points, spin-polarised): 2.2 min on 16 vCPUs (AMD EPYC).", "Together these used 58 vCPU-minutes."]}}